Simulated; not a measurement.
{"title": "The binding of F–F pairs in Mo", "host": {"structure": "body-centred cubic", "space_group": "Im-3m (229)", "sites_in_the_supercell": 108, "its_shortest_side_Å": 13.4}, "method": "Plane-wave PAW DFT in VASP 6.6.1, at 0 K and with no zero-point energy, in one periodic supercell of the ideal crystal. The learned potential PET-MAD proposed starts, and r²SCAN relaxed them. PBEsol and RPBE are single points on those structures, scaled to each one's own volume, and might themselves prefer others. All three share r²SCAN's corrections for a denser k-mesh and for elastic images. Relaxations were at a fixed lattice, at 420 eV on a 2×2×2 Γ-centred mesh. The pairs' began shaken, and any symmetry that they nearly ended with was then made exact. The guests' values are from final single points at 500 eV, on a 3×3×3 Γ-centred mesh, with Gaussian smearing of 0.2 eV extrapolated to none. The denser mesh is 5×5×5 Γ-centred, with r²SCAN's density held, so VASP warns of its stress and forces, which aren't used. The potential relaxed 65 placings of the pair, and r²SCAN 4 of those: the nearest few, and the potential's lowest. So a lower form, or a bound one further apart, can have been missed. Sites are compared without the correction for images, with a replaced atom going to the bulk. No run with a guest had spin.", "definitions": "A binding energy is the total energy of the two lone guests' cells, less that of the pair's cell and the perfect one, so it's positive where they attract. It's corrected for each cell's elastic energy with its periodic images, by point dipoles in an anisotropic continuum, from r²SCAN's stresses and stiffness in all three methods. Each guest is on the site that r²SCAN found lowest for it alone, of those listed as tried, and may shift in a pair. Only the lowest place of each sort is given, and another, such as a second kind of void, can lie within 0.03 eV. The host lacks only the atoms that the guests replace. No further vacancy, antisite or third guest takes part, and nothing precipitates, though any of those may lie far lower. Spins are collinear, with no spin–orbit coupling. A relaxation volume is that by which the free crystal would swell, and a moment is that in the atom's own sphere. A guest's neighbours are the host's atoms up to 0.35 Å beyond its nearest. A lone guest's offset of under 0.1 Å from its site may only be left from a shaken start.", "lab_check": "Pairs of two substitutional guests narrowly missed one of our marks against measurements. For five first-neighbour pairs of In in Cu and Ag, measured by perturbed angular correlation (tabulated by Baumvol et al., Phys. Rev. B 22, 5115), r²SCAN's mean error is 0.032 eV, or 29% of their mean binding, where the mark was 30%. But its mean error in their differences is 78% of the mean difference, where the mark was 70%. The sign is right in those five, and in five of six others of In in Ag (measured by Sternik and Królas). The sixth, In–Mn, attracts in the lab, while r²SCAN finds next to no binding. No other host, and no non-metal guest, was checked.", "known_errors": "The cell's size is probably the largest error. Going from 108 to 256 atoms moved r²SCAN's binding energy of the closest pair by 0.004 eV (2%) for Al–Al in Cu and 0.005 (10%) for Cu–Cu in Al, but by 0.08 (48%) for Ti–O in Al, whose greatest fell by 0.06 (60%). So one of under about 0.1 eV may be the cell's, even where the methods agree. Relaxing at the coarser settings can leave 0.02 eV, which is 20% of a weak binding of 0.1 eV. In five cases, denser meshes moved r²SCAN's by up to 0.024 eV (at most 14% of a case's largest), and the other two methods', with the shared correction, by up to 0.04 (at most 42%). In two, a higher cutoff with harder datasets moved them by up to 0.008 eV (5%). Those tests moved a lone guest's relaxation volume by up to 1.3 Å³ (20%). A harder search with the same potential, from another seed, found no lower pair in 6 of 6 cases. All these tests were in Al or Cu, but for one of the self-consistent mesh in Mo. Halving the smearing moves a binding energy by 0.005 eV on average (5% of a weak one), and by up to 0.025. No second code has repeated these values.", "host's_volume_per_atom_Å³": {"r²SCAN": 15.7, "PBEsol": 15.36, "RPBE": 16.04}, "lone_guests_in_r²SCAN": {"F": {"site": "off-centre in a vacancy of Mo", "other_sites_tried_eV_above_it": {"between the sites": 0.39}, "neighbours_Å": "1 Mo at 2.18, 4 Mo at 2.34", "off_its_site_Å": 1.05, "Bader_charge": -0.79, "relaxation_volume_Å³": -1.5, "principal_elastic_dipoles_eV": [-3.2, -2.1, -2.1]}}, "pairs": [{"distance_Å": 2.2, "binding_energy_eV": {"r²SCAN": 1.517, "PBEsol": 1.456, "RPBE": 1.434}, "of_which_the_corrections_eV": {"for_images": 0.0, "to_the_densest_mesh": 0.008}, "r²SCAN": {"their_sites'_distance_Å": 2.73, "shared_neighbours": 0, "change_in_relaxation_volume_Å³": 1.0, "host's_largest_move_Å": 0.11, "first F": {"neighbours_Å": "1 Mo at 2.13, 1 Mo at 2.17, 1 Mo at 2.18", "off_its_site_Å": 1.13, "Bader_charge": -0.76}, "second F": {"neighbours_Å": "1 Mo at 2.13, 1 Mo at 2.17, 1 Mo at 2.18", "off_its_site_Å": 1.13, "Bader_charge": -0.76}}}, {"distance_Å": 2.3, "binding_energy_eV": {"r²SCAN": 1.517, "PBEsol": 1.443, "RPBE": 1.401}, "of_which_the_corrections_eV": {"for_images": 0.003, "to_the_densest_mesh": 0.058}, "r²SCAN": {"their_sites'_distance_Å": 3.15, "shared_neighbours": 2, "change_in_relaxation_volume_Å³": -0.6, "host's_largest_move_Å": 0.11, "first F": {"neighbours_Å": "2 Mo at 2.23, 2 Mo at 2.32", "off_its_site_Å": 1.29, "Bader_charge": -0.78}, "second F": {"neighbours_Å": "1 Mo at 2.14, 2 Mo at 2.24, 2 Mo at 2.46", "off_its_site_Å": 1.13, "Bader_charge": -0.78}}}, {"distance_Å": 2.32, "binding_energy_eV": {"r²SCAN": 2.121, "PBEsol": 2.01, "RPBE": 1.967}, "of_which_the_corrections_eV": {"for_images": 0.003, "to_the_densest_mesh": 0.041}, "r²SCAN": {"their_sites'_distance_Å": 2.73, "shared_neighbours": 0, "change_in_relaxation_volume_Å³": -0.5, "host's_largest_move_Å": 0.11, "first F": {"neighbours_Å": "1 Mo at 2.13, 2 Mo at 2.29, 1 Mo at 2.30", "off_its_site_Å": 1.13, "Bader_charge": -0.76}, "second F": {"neighbours_Å": "1 Mo at 2.13, 2 Mo at 2.29, 1 Mo at 2.30", "off_its_site_Å": 1.13, "Bader_charge": -0.76}}}, {"distance_Å": 2.52, "binding_energy_eV": {"r²SCAN": 0.48, "PBEsol": 0.388, "RPBE": 0.433}, "of_which_the_corrections_eV": {"for_images": 0.001, "to_the_densest_mesh": 0.029}, "r²SCAN": {"their_sites'_distance_Å": 4.46, "shared_neighbours": 3, "change_in_relaxation_volume_Å³": 1.5, "host's_largest_move_Å": 0.19, "first F": {"neighbours_Å": "1 Mo at 2.17, 2 Mo at 2.25, 2 Mo at 2.48", "off_its_site_Å": 1.17, "Bader_charge": -0.8}, "second F": {"neighbours_Å": "1 Mo at 2.17, 2 Mo at 2.25, 2 Mo at 2.48", "off_its_site_Å": 1.17, "Bader_charge": -0.8}}}], "greatest_binding_energy_of_these_eV": {"r²SCAN": 2.121, "PBEsol": 2.01, "RPBE": 1.967}, "the_methods'_agreement": {"r²SCAN's_lowest_form_within_0.15_Å_of_the_closest": "attracts in r²SCAN, PBEsol and RPBE", "each_method's_lowest_form": "attracts in r²SCAN, PBEsol and RPBE", "methods_that_prefer_another_form_than_r²SCAN's_by_over_0.02_eV": "none"}, "pairing_constant": {"about": "The number of pairs over the product of the lone guests' numbers, all three counted per host atom, in a dilute solution at equilibrium. It's summed over the listed forms that bind, each by its number of orientations, and has no vibrational or magnetic entropy, so it's good only to an order of magnitude at best. It's less sure where a lone guest rattles on its site, as F does in Cu, whose 24 orientations could as well count as one. The guests may not move fast enough to reach it.", "log10_at_100_°C": {"r²SCAN": 28.2, "PBEsol": 26.7, "RPBE": 26.1}, "log10_at_400_°C": {"r²SCAN": 15.4, "PBEsol": 14.6, "RPBE": 14.2}}, "atoms_near_r²SCAN's_lowest_pair_Å": "F 0.00 0.00 0.00; F 0.69 -1.57 -1.57; Mo -2.13 0.00 0.00; Mo 2.82 -1.57 -1.57; Mo 1.12 -3.16 0.02; Mo -0.43 -1.59 1.60; Mo 1.12 0.02 -3.16; Mo -0.43 1.60 -1.59; Mo 1.08 -3.17 -3.17; Mo -0.39 1.60 1.60; Mo 1.16 3.17 0.01; Mo -0.48 -1.58 -4.74; Mo 1.16 0.01 3.17; Mo -0.48 -4.74 -1.58", "doubts": ["Each guest replaces an atom of its own. The two weren't tried in place of a single atom, which may be lower.", "Some of these results are doubtful; see the notes after them."], "notes_on_the_results": {"doubts": ["Alone, F is in effect an interstitial bound to a vacancy, so part of a binding may be to the vacancy.", "r²SCAN's binding energy is still +0.48 eV in the farthest form, so further shells, and the guests' periodic images, may matter too."]}, "run_times": ["a reference's energy against its size, by r²SCAN in VASP (1 atoms): 62 s on 32 vCPUs (AMD EPYC).", "a reference's energy against its size, by PBEsol in VASP (1 atoms): 46 s on 32 vCPUs (AMD EPYC).", "a reference's energy against its size, by RPBE in VASP (1 atoms): 48 s on 32 vCPUs (AMD EPYC).", "a relaxation by r²SCAN at the quick settings, in VASP, 9 runs (108 to 109 atoms): 2,053 to 10,854 s each on 32 vCPUs (AMD EPYC, Intel Xeon).", "the strained host, for its stiffness, by r²SCAN in VASP, 6 runs (1 atoms): 311 to 1,766 s each on 32 vCPUs (AMD EPYC).", "tests of the perfect cell for a distortion and a moment, by r²SCAN in VASP (108 atoms): 12,443 s on 32 vCPUs (AMD EPYC).", "a single point by r²SCAN at the final settings, and on a denser mesh with its density held, in VASP, 7 runs (108 to 109 atoms): 3,736 to 12,665 s each on 32 vCPUs (AMD EPYC, Intel Xeon).", "a search with the learned potential PET-MAD, 5 runs: 69 to 224 s each on 8 vCPUs (AMD EPYC).", "a single point by PBEsol at the final settings, in VASP, 6 runs (108 atoms): 833 to 1,866 s each on 32 vCPUs (AMD EPYC, Intel Xeon).", "a single point by RPBE at the final settings, in VASP, 6 runs (108 atoms): 1,161 to 2,923 s each on 32 vCPUs (AMD EPYC, Intel Xeon)."]}